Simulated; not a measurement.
{"formula": "Sc3AgGa3", "space_group": "C2/m", "property": "electric field gradients and quadrupole couplings", "method": {"name": "r²SCAN", "program": "dft", "known_error": "In our tests on 74 crystals, none a known magnet or with a U, 83 quadrupole couplings lay typically 10% from the measured ones, but small ones can be far off, and in four salts with nearly degenerate d orbitals Fe's Mössbauer splittings were mostly 1.6 to 3 times too large."}, "notes": ["The gradients are for atoms at rest. Vzz is the tensor's principal value of largest size. A coupling is the size of eQVzz/h, for the isotope's tabulated quadrupole moment Q (Stone, IAEA, INDC(NDS)-0833, 2021). A site's number counts its element's sites in the structure's order.", "The gradients are those of the magnetic state, whose order, uneven filling of the orbitals or slight distortion can give a site a gradient or an asymmetry that the structure's symmetry forbids. Where it makes a site's atoms differ, the largest is given. An NQR line leaves out the hyperfine field of that order, which would split it."], "caution": "Some of these results are doubtful; see the notes after them.", "structure": {"cell": {"a": 10.271, "b": 4.203, "c": 13.344, "beta": 109.17}, "sites": [["Sc", "4i", 0.0274, 0, 0.378], ["Sc", "4i", 0.1037, 0, 0.924], ["Sc", "4i", 0.2282, 0, 0.2205], ["Ag", "4i", 0.2625, 0, 0.6054], ["Ga", "4i", 0.3774, 0, 0.4469], ["Ga", "4i", 0.3863, 0, 0.9257], ["Ga", "4i", 0.486, 0, 0.7727]], "relaxed_in": "r²SCAN", "starting_structure": "a calculated one from the Alexandria database"}, "values": {"sites": {"Sc1": {"Vzz_1e21_V_per_m2": 2.14, "asymmetry": 0.28, "isotope": "45Sc", "quadrupole_coupling_size_MHz": 11.4, "highest_NQR_line_MHz": 2.42}, "Sc2": {"Vzz_1e21_V_per_m2": 0.74, "asymmetry": 0.9, "isotope": "45Sc", "quadrupole_coupling_size_MHz": 3.95, "highest_NQR_line_MHz": 0.772}, "Sc3": {"Vzz_1e21_V_per_m2": -1.88, "asymmetry": 0.98, "isotope": "45Sc", "quadrupole_coupling_size_MHz": 9.99, "highest_NQR_line_MHz": 1.92}, "Ag": {"Vzz_1e21_V_per_m2": 6.5, "asymmetry": 0.38}, "Ga1": {"Vzz_1e21_V_per_m2": 5.33, "asymmetry": 0.57, "Vzz_axis": "towards a neighbouring Ag", "isotope": "69Ga", "quadrupole_coupling_size_MHz": 22.0, "highest_NQR_line_MHz": 11.6}, "Ga2": {"Vzz_1e21_V_per_m2": -3.16, "asymmetry": 0.9, "Vzz_axis": "along b", "isotope": "69Ga", "quadrupole_coupling_size_MHz": 13.1, "highest_NQR_line_MHz": 7.37}, "Ga3": {"Vzz_1e21_V_per_m2": 3.26, "asymmetry": 0.94, "Vzz_axis": "along c", "isotope": "69Ga", "quadrupole_coupling_size_MHz": 13.5, "highest_NQR_line_MHz": 7.68}}}, "ground_state": {"method": "r²SCAN", "program": "dft", "energy_above_hull_meV_per_atom": 28, "magnetic_order": "ferromagnetic", "kind_of_order_is_decided_in_this_method": false}, "notes_on_the_results": {"notes": ["By Löwdin's projections, Ga1's p orbital along the axis of Vzz holds 0.89 electrons, and the two across it 0.98 each on average; Ga2's p orbital along the axis of Vzz holds 1.02 electrons, and the two across it 0.87 each on average; Ga3's p orbital along the axis of Vzz holds 0.81 electrons, and the two across it 1.01 each on average. These counts move charge from anions to cations, so they compare only between sites with like neighbours, and to about 0.03 electron. In our tests such counts followed large changes of a gradient, but not always those of about 10%.", "At Sc1, Sc2, Sc3 and Ag, a coarser mesh of k-points may change the gradient by up to a quarter, or by 0.04 × 10²¹ V/m² where it is small.", "Where the asymmetry is near 1, Vzz's sign and axis say little.", "The remaining notes are on the crystal's structure and ground state.", "The magnetic order is undecided, since the lowest states are too close to rank with confidence. DFT often gives a metal weak moments that the real one lacks, so this one's may not be real."]}, "run_times": {"this_property": ["r²SCAN single point with electric field gradients, 2 runs (14 atoms, spin-polarised): 96 s (400 k-points) and 2.3 min (800 k-points) on 16 vCPUs (AMD EPYC).", "r²SCAN single point (14 atoms, 400 k-points, spin-polarised): 1.8 min on 16 vCPUs (AMD EPYC).", "Together these used 92 vCPU-minutes."]}}